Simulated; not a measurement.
{"formula": "Sc4GeCAs", "space_group": "I4mm", "property": "electric field gradients and quadrupole couplings", "method": {"name": "r²SCAN", "program": "dft", "known_error": "In our tests on 74 crystals, 83 quadrupole couplings of various elements lay typically 10% from the measured ones, and within 25% four times in five, though small ones can be far off."}, "notes": ["The gradients are for atoms at rest. Vzz is the tensor's principal value of largest size. A coupling is the size of eQVzz/h, for the isotope's tabulated quadrupole moment Q (Stone, IAEA, INDC(NDS)-0833, 2021). A site's number counts its element's sites in the structure's order."], "caution": "Some of these results are doubtful; see the notes after them.", "values": {"sites": {"Sc1": {"Vzz_1e21_V_per_m2": -5.6, "asymmetry": 0.0, "isotope": "45Sc", "quadrupole_coupling_size_MHz": 29.8, "highest_NQR_line_MHz": 6.38}, "Sc2": {"Vzz_1e21_V_per_m2": -8.67, "asymmetry": 0.0, "isotope": "45Sc", "quadrupole_coupling_size_MHz": 46.1, "highest_NQR_line_MHz": 9.89}, "Sc3": {"Vzz_1e21_V_per_m2": -12.8, "asymmetry": 0.01, "isotope": "45Sc", "quadrupole_coupling_size_MHz": 67.9, "highest_NQR_line_MHz": 14.5}, "Ge": {"Vzz_1e21_V_per_m2": -5.32, "asymmetry": 0.0, "isotope": "73Ge", "quadrupole_coupling_size_MHz": 25.2, "highest_NQR_line_MHz": 4.2}, "C": {"Vzz_1e21_V_per_m2": 0.86, "asymmetry": 0.0}, "As": {"Vzz_1e21_V_per_m2": -6.8, "asymmetry": 0.0, "Vzz_axis": "along c (towards a neighbouring Sc)", "isotope": "75As", "quadrupole_coupling_size_MHz": 51.1, "highest_NQR_line_MHz": 25.6}}}, "structure": {"cell": {"a": 4.333, "c": 14.041}, "sites": [["Sc", "2a", 0, 0, 0], ["Sc", "2a", 0, 0, 0.3266], ["Sc", "4b", 0, 0.5, 0.162], ["Ge", "2a", 0, 0, 0.5233], ["C", "2a", 0, 0, 0.1663], ["As", "2a", 0, 0, 0.8045]], "relaxed_in": "r²SCAN", "starting_structure": "a calculated one from the Alexandria database"}, "ground_state": {"method": "r²SCAN", "program": "dft", "energy_above_hull_meV_per_atom": 61, "magnetic_order": "none"}, "notes_on_the_results": {"notes": ["By Löwdin's projections, As's p orbital along the axis of Vzz holds 1.43 electrons, and the two across it 1.39 each on average. These counts move charge from anions to cations, so they compare only between sites with like neighbours, and to about 0.03 electron. In our tests an imbalance of under 0.2 electron followed the gradient poorly.", "At Sc1, Sc2, Sc3, Ge and C, a coarser mesh of k-points may change the gradient by up to a quarter, or by 0.04 × 10²¹ V/m² where it is small."]}, "run_times": {"this_property": ["r²SCAN single point with electric field gradients (7 atoms, 3,087 k-points): 12 s on 16 vCPUs (AMD EPYC).", "r²SCAN single point with electric field gradients (7 atoms, 1,728 k-points): 47 s on 4 vCPUs (AMD EPYC).", "r²SCAN single point (7 atoms, 800 k-points): 25 s on 4 vCPUs (AMD EPYC).", "Together these used 8.0 vCPU-minutes."]}}